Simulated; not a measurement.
{"material": "amorphous Ta₅₄Ti₃₆Si₁₀ oxide", "nominal_atomic_percent": {"O": 69.42, "Si": 3.06, "Ta": 16.51, "Ti": 11.01}, "how_its_cells_were_made": "The learned potential PET-MAD-S 1.6 cooled 6 melts of about 99 atoms (starting temperature 4100 to 4400 K) at 90 to 98 K/ps, with its pressure corrected to DFT's, to 45% of their starting temperature, and then to 300 K in a few ps. VASP, in r²SCAN+rVV10 without spin, then relaxed each glass's atoms and volume at 0 K. Springs kept the hot anions from pairing. So fast a quench leaves more disorder than a real glass has, and the composition may really crystallise or unmix.", "cell": "Number 6 of 6. One cell's values scatter about the glass's.", "atoms_in_the_cell": {"O": 68, "Si": 3, "Ta": 16, "Ti": 11}, "structure": {"method": "A learned potential's quench, last relaxed in r²SCAN+rVV10 by our DFT code.", "cubic_cell_side_angstrom": 10.777, "positions_angstrom": {"O": [[9.48, 9.38, 7.43], [5.24, 4.25, 2.59], [6.17, 1.93, 2.58], [7.84, 4.46, 7.7], [7.72, 2.25, 0.17], [2.49, 0.37, 8.73], [8.32, 10.26, 9.42], [9.23, 8.96, 4.87], [4.29, 9.51, 0.8], [2.92, 5.7, 2.84], [0.58, 2.95, 4.14], [0.21, 7.78, 9.1], [3.48, 3.65, 4.68], [9.29, 1.07, 3.34], [8.3, 2.84, 5.05], [5.69, 4.11, 6.35], [1.57, 2.9, 9.31], [6.72, 6.36, 6.49], [5.91, 8.73, 5.05], [3.46, 8.33, 3.15], [7.0, 5.34, 4.15], [5.07, 1.81, 5.02], [0.85, 10.11, 10.47], [9.79, 5.96, 0.81], [8.55, 6.79, 9.55], [6.22, 10.71, 6.88], [8.79, 0.69, 6.06], [9.48, 4.07, 10.03], [10.49, 9.68, 2.7], [7.8, 1.88, 8.27], [4.73, 9.88, 9.11], [4.8, 2.0, 7.81], [6.57, 8.06, 0.09], [5.55, 6.85, 3.04], [8.93, 3.43, 2.23], [2.16, 10.14, 1.68], [0.22, 5.05, 8.14], [1.15, 4.42, 1.79], [2.71, 1.54, 6.61], [10.71, 7.17, 6.48], [1.4, 5.53, 4.78], [6.38, 4.37, 9.65], [2.74, 8.51, 9.61], [1.45, 9.11, 7.35], [2.12, 3.85, 7.04], [1.21, 5.71, 10.26], [7.23, 5.68, 1.38], [9.66, 8.69, 0.3], [8.0, 10.67, 1.56], [2.36, 6.56, 7.97], [7.14, 10.63, 4.07], [5.31, 6.95, 8.69], [3.96, 10.13, 6.03], [10.63, 2.6, 6.69], [1.29, 8.28, 4.6], [8.16, 8.06, 2.44], [3.9, 6.73, 5.4], [0.3, 2.37, 0.74], [3.93, 6.8, 0.37], [10.65, 0.62, 8.51], [3.17, 1.31, 0.18], [1.35, 7.45, 1.52], [0.4, 0.2, 5.42], [3.07, 4.31, 10.68], [2.97, 2.69, 2.43], [4.37, 10.72, 3.22], [9.42, 5.17, 5.53], [4.12, 4.55, 8.16]], "Si": [[1.73, 7.97, 8.45], [3.6, 9.66, 2.28], [6.28, 5.47, 2.65]], "Ta": [[10.07, 9.64, 9.26], [5.7, 6.97, 4.96], [5.93, 5.25, 8.04], [8.63, 9.71, 3.2], [4.86, 8.12, 10.13], [8.22, 7.21, 0.68], [4.14, 0.26, 7.66], [5.44, 10.7, 4.85], [7.88, 1.71, 1.95], [7.96, 0.17, 7.58], [0.1, 9.05, 5.83], [2.13, 2.78, 0.63], [1.17, 1.81, 7.77], [2.26, 4.79, 8.79], [10.08, 1.71, 4.98], [7.74, 4.4, 5.75]], "Ti": [[0.53, 9.06, 1.3], [1.91, 4.08, 3.67], [10.13, 4.0, 1.1], [10.16, 5.93, 9.6], [2.4, 6.03, 1.06], [7.87, 3.29, 9.44], [2.76, 10.36, 10.45], [4.61, 2.72, 3.34], [2.59, 7.07, 4.13], [3.94, 3.16, 6.56], [0.24, 5.48, 6.29]]}}, "density": {"method": "The volume that VASP's r²SCAN+rVV10 gave after the learned potential's quench.", "known_error": "It was 4% from the measured density (root mean square) in 45 oxide glasses and dense films.", "g_per_cm3": 6.09}, "thermal_conductivity": {"method": "Calculated by the harmonic theory of Allen and Feldman, in r²SCAN+rVV10 without spin, by our plane-wave PAW DFT code. That relaxed the cell's atoms again at its volume, to 0.003 eV/Å, and found its force constants by perturbation theory, at 500 eV and Γ. They were interpolated to 4×4×4 wavevectors, with the long-ranged forces of the Born charges. A mode's diffusivity sums its couplings to the others by the heat flux, and we gave that sum's delta function a Gaussian's standard deviation of 1.2 meV, which is four spacings of the lower half of the modes. The modes have Bose–Einstein statistics, and the structure is frozen at every temperature. Anharmonicity, the long free paths of sound waves, any electrons' heat and a film's interfaces are left out.", "known_error": "It usually reads low, and it failed its check on films. For about 55 bulk oxide glasses at room temperature, it gave a median 0.8 of the measured value, and 0.65 to 1.1 for eight in ten. About a quarter of those were measured as diffusivities, which we multiplied by our own heat capacities. For 19 oxide and nitride films the median was 0.8 too, but that range was 0.5 to 1.6, and it predicted the changes between one laboratory's films no better than assuming none. In–Zn and In–Ga–Zn oxides read 0.45 to 0.75, and no oxide of Hf or Zr could be checked. Other temperatures are nearly unchecked, and the cold values can be much lower still, as Si₃N₄'s was at 100 K.", "at_300_k_w_per_m_k": 0.763, "along_x_y_and_z_at_300_k_w_per_m_k": [0.717, 0.801, 0.77], "by_temperature_w_per_m_k": {"100 K": 0.366, "150 K": 0.515, "200 K": 0.624, "250 K": 0.704, "300 K": 0.763, "400 K": 0.839, "500 K": 0.884, "600 K": 0.911}}, "dielectric_response": {"method": "Perturbation theory in r²SCAN+rVV10 by our DFT code, on a shifted 2×2×2 mesh, with the ions' part from the harmonic modes at Γ. One soft mode can dominate that part in a cell.", "known_error": "These weren't themselves checked against measurements. In 356 oxide cells both constants were a median 2% above those of a method in VASP, whose static constant erred by about 25% against measured oxides. That one was 1.6 to 1.8 times too high for five of nine films with much La or Zr, and only 0.4 to 0.6 of the four highest measured constants, those of Nb₂O₅, SrTa₂O₆, LaLuO₃ and a bismuth borate.", "electronic_dielectric_constant": 4.56, "static_dielectric_constant": 19.9, "mean_born_charges_e": {"O": -2.49, "Si": 3.88, "Ta": 6.35, "Ti": 5.09}}, "run_times": ["r²SCAN+rVV10 relaxation, perturbation theory with a field and Allen–Feldman sums in our DFT code (98 atoms): 614 s on 16 vCPUs (AMD EPYC)."]}